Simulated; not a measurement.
{"formula": "K2TeF6", "space_group": "P4_2/mnm", "property": "spin–orbit splittings at the band edges", "method": {"name": "r²SCAN with spin–orbit coupling", "program": "dft", "known_error": "In our tests on 11 semiconductors with no atom heavier than tellurium, r²SCAN's split-off energies were typically 5% under the measured ones (in Carrier and Wei, arXiv:cond-mat/0403409), while its gaps are usually too narrow, and its spin splittings have had only one test against measurement (Sakano et al., arXiv:1205.3005)."}, "notes": ["The bands, and so the gap, were made self-consistent with spin–orbit coupling, with no atom moved.", "The crystal has an inversion, which with time reversal keeps every level twofold, so no band's spins are split.", "Coordinates of k are in the reciprocal axes of the conventional cell.", "The remaining notes are on the crystal's structure and ground state.", "The gap of a halide in r²SCAN is typically 25 to 35% too narrow, by our tests.", "With spin–orbit coupling a gap in r²SCAN is usually too narrow, so it needn't be nearer the real one than the gap without."], "values": {"r²SCAN_gap_without_the_coupling_eV": 4.61, "r²SCAN_gap_with_the_coupling_eV": 4.39, "valence_top_at": "near k = (0.42, 0, 0)", "conduction_bottom_at": "R", "valence_spin_splitting_meV": 0, "valence_spin_splitting_coefficient_α_eV_Å": 0, "conduction_spin_splitting_meV": 0, "conduction_spin_splitting_coefficient_α_eV_Å": 0}, "structure": {"cell": {"a": 5.614, "c": 11.495}, "sites": [["K", "4e", 0, 0, 0.3361], ["Te", "2a", 0, 0, 0], ["F", "4f", 0.2624, 0.2624, 0], ["F", "8j", 0.3242, 0.3242, 0.3651]], "relaxed_in": "r²SCAN", "starting_structure": "a calculated one from the Open Quantum Materials Database"}, "ground_state": {"method": "r²SCAN", "program": "dft", "energy_above_hull_meV_per_atom": 76, "magnetic_order": "none"}, "notes_on_the_results": {"notes": ["Without the coupling, neither edge is a threefold level that lies clear of the other bands, so no split-off energy is given.", "The remaining notes are on the crystal's structure and ground state.", "The crystal lies 76 meV per atom above another structure of this formula, one built by analogy with a form of K₂GeF₆, in space group P31c."]}, "run_times": {"this_property": ["r²SCAN+SOC single point with band energies (18 atoms, 32 k-points, with a search for the band edges over many further k-points): 19 s on 16 vCPUs (Intel Xeon)."]}}